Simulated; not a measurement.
{"formula": "LiBH4", "space_group": "P6_3mc", "property": "refractive index and optical absorption", "method": {"name": "r²SCAN by independent particles, moved to HSE06's gap, without excitons, local fields, phonons or spin–orbit coupling", "program": "dft", "known_error": "In our tests on 54 crystals with direct gaps over 1.2 eV, it missed the refractive index measured below the gap by 3% on average, while Abbe numbers were about a quarter too high, and absorption near the edge was often only half the measured."}, "notes": ["The onsets share the error of HSE06's gap. In our tests on 19 crystals other than halides to which it gave over 6 eV, HSE06 missed the measured gap, mostly an edge of absorption, by 0.65 eV on average, and was usually too narrow.", "The remaining notes are on the crystal's structure and ground state.", "A real form can lie above another if it is made at high pressure or temperature. DFT can also misrank two forms, as r²SCAN puts rutile above anatase, and hcp Co above bcc.", "The gap in r²SCAN is typically 20 to 30% too narrow, by our tests."], "caution": "The crystal's structure or ground state is in some doubt; see the notes after the results.", "values": {"refractive_index_at_long_wavelengths": 1.53, "electronic_permittivity": 2.35, "refractive_index_at_589_nm": 1.55, "refractive_index_at_589_nm_by_polarisation": {"across c": 1.56, "along c": 1.53}, "birefringence_at_long_wavelengths": 0.026, "birefringence_at_589_nm": 0.027, "abbe_number": 48, "onset_of_direct_absorption_at_1_per_μm_eV": 8.49, "onset_above_band_gap_eV": 0.35, "onset_of_direct_absorption_at_10_per_μm_eV": 8.49, "direct_absorption_at_589_nm_per_μm": 0, "efficiency_of_an_ideal_solar_cell_0.5_μm_thick_by_direct_absorption_percent": 0.0}, "structure": {"cell": {"a": 4.186, "c": 7.231}, "sites": [["Li", "2b", "1/3", "2/3", 0], ["B", "2b", "1/3", "2/3", 0.5719], ["H", "2b", "1/3", "2/3", 0.7395], ["H", "6c", 0.1757, 0.8243, 0.5149]], "relaxed_in": "r²SCAN", "starting_structure": "a calculated one from the Materials Project"}, "ground_state": {"method": "r²SCAN", "program": "dft", "energy_above_hull_meV_per_atom": 35, "magnetic_order": "none"}, "notes_on_the_results": {"notes": ["Every transition is moved up by 0.82 eV, which makes the least direct gap 8.49 eV, as in HSE06. The band gap in HSE06 is 8.13 eV, and without phonons nothing is absorbed between the two.", "The transition across r²SCAN's least direct gap, at Γ, is allowed: its Kane energy 2|p|²/m is 3.90 eV, as a mean over polarisations (5.9 across c and 0.00 along c). That is summed over the 4 transitions within about 0.03 eV of the lowest.", "Up to 15 eV, the mean ε₂, smoothed by 0.1 eV, has peaks of 5.7 at 9.3 eV, 6.4 at 10.5 eV and 3.0 at 12.2 eV.", "The remaining notes are on the crystal's structure and ground state.", "The crystal's relaxation moved far from the starting structure.", "The crystal lies 35 meV per atom above another structure of this formula, one from the Materials Project in space group Pnma."]}, "run_times": {"this_property": ["HSE06 single point with band energies (12 atoms, 75 k-points, bands at 8 k-points): 11 s on 16 vCPUs (AMD EPYC).", "r²SCAN single point with independent-particle optics (12 atoms, 196 k-points, 44 bands, k·p interpolation between the k-points): 18 s on 4 vCPUs (AMD EPYC).", "r²SCAN single point with independent-particle optics (12 atoms, 196 k-points, 1 k-point for the optics, 24 empty bands): 6 s on 4 vCPUs (AMD EPYC).", "Together these used 4.5 vCPU-minutes."]}}